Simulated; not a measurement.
{"formula": "Ag6MgF12", "space_group": "R-3", "property": "phonon spectrum", "method": {"name": "harmonic phonons by finite displacements in r²SCAN", "program": "The DFT code for the forces and phonopy 4.13 for the interpolation, with our own scripts for the force constants and sums", "known_error": "In our tests on crystals that r²SCAN makes magnetic metals, the highest optical frequency at Γ, without any longitudinal shift, was typically 4% from the measured one and at worst 19% (12 crystals), but it gave a stable ferromagnet (hcp Co) a large imaginary mode in two programs."}, "notes": ["The force constants are from frozen waves at 4 distinct wavevectors, on a superlattice that is at least 13 Å across.", "The electrons are smeared by 0.15 eV, which weakens any anomaly that comes from the Fermi surface.", "The sums over the modes are given whether or not the crystal survives to each temperature, and leave out anharmonicity, thermal expansion, the electrons' part and the spins' part.", "The k-points can move a metal's low modes far: in our tests a denser mesh raised one by half in one metal, and made a large imaginary one real in another.", "The spectrum is that of this magnetic state, and weak moments that the real metal lacks could hide an instability.", "An instability that the Fermi surface causes between the calculated wavevectors could be missed, as could a weak one to a uniform strain.", "The Debye temperature is that of a Debye spectrum with the same mean frequency, and can lie far from the usual one, which rests on the sound waves.", "The dispersion's lines are in the reciprocal axes of the conventional cell, and run from Γ up to the wave that doubles the primitive cell. A point with * is interpolated, which is least sure for the lowest branches, and can make a real mode imaginary.", "Wavevectors q are in the reciprocal axes of the conventional cell. After ≡ comes the shortest equivalent one.", "The remaining notes are on the crystal's structure and ground state.", "Without a U, r²SCAN can turn an insulating oxide or halide with moments into a metal.", "r²SCAN can give a metal moments that are too large, or that the real one lacks, and can choose the wrong order."], "caution": "Some of these results are doubtful; see the notes after them.", "values": {"has_imaginary_modes": false, "highest_frequency_cm-1": 466, "optical_frequencies_at_gamma_cm-1": [50, 53, 53, 58, 74, 84, 84, 94, 94, 98, 98, 106, 107, 107, 108, 122, 122, 126, 150, 150, 152, 152, 156, 159, 174, 174, 180, 187, 192, 192, 225, 225, 232, 232, 244, 251, 251, 253, 258, 261, 292, 298, 298, 335, 335, 341, 341, 359, 359, 363, 390, 430, 430, 466], "frequencies_at_zone_boundary_cm-1": {"q = (0, 1/2, 1) ≡ (1/2, 1/2, 0)": [39, 50, 51, 55, 59, 61, 66, 70, 72, 78, 89, 92, 94, 95, 105, 107, 108, 111, 131, 133, 135, 138, 149, 150, 155, 165, 174, 174, 181, 190, 190, 194, 204, 205, 214, 216, 220, 227, 237, 242, 243, 255, 285, 292, 298, 306, 335, 342, 344, 345, 348, 352, 371, 401, 431, 436, 464], "q = (1/2, 0, 1/2)": [40, 41, 45, 50, 56, 59, 66, 67, 70, 77, 83, 88, 97, 101, 103, 104, 108, 113, 126, 127, 134, 149, 151, 160, 163, 167, 168, 178, 178, 183, 189, 194, 199, 202, 208, 220, 227, 234, 241, 244, 251, 259, 278, 289, 296, 306, 335, 341, 344, 349, 351, 353, 370, 396, 428, 433, 464], "q = (0, 0, 3/2) ≡ (0, 1, 1/2)": [44, 44, 50, 58, 64, 64, 70, 70, 76, 76, 80, 80, 91, 96, 96, 120, 120, 128, 130, 140, 140, 150, 150, 154, 159, 159, 180, 180, 180, 183, 189, 189, 211, 213, 213, 223, 223, 224, 225, 232, 232, 243, 279, 302, 302, 305, 331, 331, 349, 349, 351, 351, 370, 410, 434, 434, 462]}, "dispersion_cm-1": {"(ζ, 0, 0)": {"ζ = 0": [0, 0, 0, 50, 53, 53, 58, 74, 84, 84, 94, 94, 98, 98, 106, 107, 107, 108, 122, 122, 126, 150, 150, 152, 152, 156, 159, 174, 174, 180, 187, 192, 192, 225, 225, 232, 232, 244, 251, 251, 253, 258, 261, 292, 299, 299, 335, 335, 341, 341, 359, 359, 363, 390, 430, 430, 466], "ζ = 3/4*": [41, 48, 51, 54, 57, 62, 66, 70, 78, 81, 84, 90, 94, 97, 100, 106, 113, 117, 125, 132, 136, 146, 146, 150, 155, 161, 166, 178, 179, 188, 193, 201, 203, 207, 211, 217, 221, 230, 236, 239, 242, 255, 287, 292, 302, 308, 332, 334, 342, 342, 352, 362, 365, 402, 432, 435, 464], "ζ = 3/2": [39, 50, 51, 55, 59, 61, 66, 70, 72, 78, 89, 92, 94, 95, 105, 107, 108, 111, 131, 133, 135, 138, 149, 150, 155, 165, 174, 174, 181, 190, 190, 194, 204, 205, 214, 216, 220, 227, 237, 242, 243, 255, 285, 292, 298, 306, 335, 342, 344, 345, 348, 352, 371, 401, 431, 436, 464]}, "(ζ, ζ, 0)": {"ζ = 0": [0, 0, 0, 50, 53, 53, 58, 74, 84, 84, 94, 94, 98, 98, 106, 107, 107, 108, 122, 122, 126, 150, 150, 152, 152, 156, 159, 174, 174, 180, 187, 192, 192, 225, 225, 232, 232, 244, 251, 251, 253, 258, 261, 292, 299, 299, 335, 335, 341, 341, 359, 359, 363, 390, 430, 430, 466], "ζ = 1/3*": [33, 41, 51, 55, 55, 61, 65, 73, 75, 80, 86, 88, 97, 101, 103, 106, 109, 114, 120, 127, 137, 142, 148, 154, 156, 160, 172, 177, 183, 187, 192, 193, 197, 205, 215, 220, 222, 233, 238, 244, 246, 257, 282, 285, 301, 306, 337, 341, 343, 344, 350, 354, 369, 399, 430, 434, 465], "ζ = 1/2": [39, 50, 51, 55, 59, 61, 66, 70, 72, 78, 89, 92, 94, 95, 105, 107, 108, 111, 131, 133, 135, 138, 149, 150, 155, 165, 174, 174, 181, 190, 190, 194, 204, 205, 214, 216, 220, 227, 237, 242, 243, 255, 285, 292, 298, 306, 335, 342, 344, 345, 348, 352, 371, 401, 431, 436, 464]}, "(0, 0, ζ)": {"ζ = 0": [0, 0, 0, 50, 53, 53, 58, 74, 84, 84, 94, 94, 98, 98, 106, 107, 107, 108, 122, 122, 126, 150, 150, 152, 152, 156, 159, 174, 174, 180, 187, 192, 192, 225, 225, 232, 232, 244, 251, 251, 253, 258, 261, 292, 299, 299, 335, 335, 341, 341, 359, 359, 363, 390, 430, 430, 466], "ζ = 3/4*": [42, 42, 49, 57, 57, 60, 66, 66, 74, 80, 80, 90, 96, 100, 100, 109, 115, 115, 125, 129, 129, 149, 149, 153, 159, 159, 169, 178, 178, 178, 191, 198, 198, 215, 215, 218, 227, 227, 240, 240, 241, 261, 276, 301, 303, 303, 332, 332, 344, 344, 359, 359, 366, 399, 432, 432, 464], "ζ = 3/2": [44, 44, 50, 58, 64, 64, 70, 70, 76, 76, 80, 80, 91, 96, 96, 120, 120, 128, 130, 140, 140, 150, 150, 154, 159, 159, 180, 180, 180, 183, 189, 189, 211, 213, 213, 223, 223, 224, 225, 232, 232, 243, 279, 302, 302, 305, 331, 331, 349, 349, 351, 351, 370, 410, 434, 434, 462]}}, "density_of_states": {"bin_width_cm-1": 25, "percent_of_modes": [0, 4, 11, 9, 8, 7, 8, 9, 7, 8, 2, 4, 3, 7, 5, 1, 1, 4, 2]}, "mean_frequency_cm-1": 198, "mean_frequency_by_element_cm-1": {"Ag": 120, "Mg": 329, "F": 226}, "debye_temperature_of_the_mean_frequency_K": 379, "widest_gap_cm-1": 26, "branch_groups": [{"branches": 46, "range_cm-1": [0, 310], "kinetic_energy_percent": {"F": 61, "Ag": 37}}, {"branches": 7, "range_cm-1": [327, 371], "kinetic_energy_percent": {"F": 73, "Mg": 15, "Ag": 12}}, {"branches": 1, "range_cm-1": [390, 410], "kinetic_energy_percent": {"F": 59, "Mg": 39}}, {"branches": 2, "range_cm-1": [428, 436], "kinetic_energy_percent": {"F": 67, "Mg": 32}}, {"branches": 1, "range_cm-1": [462, 466], "kinetic_energy_percent": {"F": 96}}], "zero_point_energy_meV_per_atom": 36.7, "vibrational_free_energy_meV_per_atom": {"50 K": 36, "100 K": 32, "200 K": 14, "298 K": -15, "600 K": -144, "1000 K": -374}, "vibrational_entropy_J_per_K_mol_atoms": {"50 K": 4.0, "100 K": 11.2, "200 K": 23.4, "298 K": 32.1, "600 K": 48.7, "1000 K": 61.2}, "isochoric_heat_capacity_J_per_K_mol_atoms": {"50 K": 7.0, "100 K": 14.1, "200 K": 20.6, "298 K": 22.7, "600 K": 24.3, "1000 K": 24.7}, "isochoric_specific_heat_at_298_K_J_per_g_K": 0.48, "mean_on_site_force_constant_N_per_m": {"Ag": 135, "Mg": 168, "F": 69}, "rms_displacement_along_one_axis_at_298_K_Å": {"Ag": 0.118, "Mg": 0.096, "F": 0.143}, "rms_displacement_along_one_axis_at_0_K_Å": {"Ag": 0.044, "Mg": 0.052, "F": 0.072}, "rms_displacement_by_axis_at_298_K_Å": {"Ag": {"c": 0.093, "perpendicular to c": 0.129}, "Mg": {"c": 0.088, "perpendicular to c": 0.099}, "F": {"c": 0.134, "perpendicular to c": 0.147}}}, "structure": {"cell": {"a": 10.106, "c": 9.085}, "sites": [["Ag", "18f", 0.0547, 0.2565, 0.6573], ["Mg", "3a", 0, 0, 0], ["F", "18f", 0.0199, 0.2389, 0.4095], ["F", "18f", 0.0426, 0.1836, 0.8829]], "relaxed_in": "r²SCAN", "starting_structure": "a calculated one from the Alexandria database"}, "ground_state": {"method": "r²SCAN", "program": "dft", "energy_above_hull_meV_per_atom": 25, "magnetic_order": "ferromagnetic"}, "notes_on_the_results": {"notes": ["The zone's boundary is listed only where a wave doubles the cell. The softest mode there has 78% of its kinetic energy on Ag and 22% on F, and moves the atoms mostly perpendicular to c.", "It's calculated as a metal, without LO–TO splitting, so if the real crystal has a gap, the top of each band of modes may be too low.", "The forces are those of its calculated ferromagnetic order at 0 K."]}, "run_times": {"this_property": ["r²SCAN single point, 92 runs (spin-polarised): from 14 s (19 atoms, 160 k-points) to 3.1 min (38 atoms, 80 k-points) on 16 vCPUs, summing to 2.5 h.", "phonopy, phonon spectrum and thermal properties from given force constants (19 atoms): 3 s on 4 vCPUs (AMD EPYC).", "phonopy, phonon density of states from given force constants (19 atoms): 2 s on 4 vCPUs (AMD EPYC).", "phonopy, phonon dispersion from given force constants (19 atoms): 2 s on 4 vCPUs (AMD EPYC).", "Together these used 40 vCPU-hours."]}}